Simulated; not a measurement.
{"formula": "GdMn3V4O12", "space_group": "R-3", "property": "electric field gradients and quadrupole couplings", "method": {"name": "r²SCAN+U (U = 1.7 eV on Mn and 1 eV on V)", "program": "dft", "known_error": "In our tests on 74 crystals, none a known magnet or with a U, 83 quadrupole couplings lay typically 10% from the measured ones, but small ones can be far off, and in four salts with nearly degenerate d orbitals Fe's Mössbauer splittings were mostly 1.6 to 3 times too large."}, "notes": ["The gradients are for atoms at rest. Vzz is the tensor's principal value of largest size. A coupling is the size of eQVzz/h, for the isotope's tabulated quadrupole moment Q (Stone, IAEA, INDC(NDS)-0833, 2021). A site's number counts its element's sites in the structure's order.", "Spin–orbit coupling is left out, which can move the gradients at and beside Gd. In our tests it moved some heavy elements' by next to nothing, and Bi's in Bi₂Se₃ by over half.", "The gradient at Gd is less sure than the known error says: in our tests on three metals, Gd's was 0.4 to 1.6 times the measured one.", "The gradients are those of the magnetic state, whose order, uneven filling of the orbitals or slight distortion can give a site a gradient or an asymmetry that the structure's symmetry forbids. Where it makes a site's atoms differ, the largest is given. An NQR line leaves out the hyperfine field of that order, which would split it.", "The remaining notes are on the crystal's structure and ground state.", "The crystal's structure is within 0.1 Å of space group Im-3.", "In our tests on oxides, the gap in r²SCAN with a U missed measured ones by 0.5 eV on average, and was about as often too wide as too narrow.", "r²SCAN+U can choose the wrong magnetic order, or give one to a crystal that really has none.", "With a U, an order of the d orbitals can distort a crystal far more than it really does."], "caution": "Some of these results are doubtful; see the notes after them.", "values": {"sites": {"Gd": {"Vzz_1e21_V_per_m2": -2.18, "asymmetry": 0.0, "isotope": "155Gd", "quadrupole_coupling_size_MHz": 66.9, "highest_NQR_line_MHz": 33.5}, "Mn": {"Vzz_1e21_V_per_m2": 11.1, "asymmetry": 0.36, "isotope": "55Mn", "quadrupole_coupling_size_MHz": 88.5, "highest_NQR_line_MHz": 25.9}, "V1": {"Vzz_1e21_V_per_m2": 6.43, "asymmetry": 0.0, "Vzz_axis": "along c", "isotope": "51V", "quadrupole_coupling_size_MHz": 8.09, "highest_NQR_line_MHz": 1.73}, "V2": {"Vzz_1e21_V_per_m2": 5.61, "asymmetry": 0.84, "Vzz_axis": "at 55° to its shortest bond (to O)", "isotope": "51V", "quadrupole_coupling_size_MHz": 7.06, "highest_NQR_line_MHz": 1.4}, "O1": {"Vzz_1e21_V_per_m2": -2.66, "asymmetry": 0.6, "isotope": "17O", "quadrupole_coupling_size_MHz": 1.64, "highest_NQR_line_MHz": 0.465}, "O2": {"Vzz_1e21_V_per_m2": -2.52, "asymmetry": 0.65, "isotope": "17O", "quadrupole_coupling_size_MHz": 1.56, "highest_NQR_line_MHz": 0.438}}}, "structure": {"cell": {"a": 10.535, "c": 6.441}, "sites": [["Gd", "3a", 0, 0, 0], ["Mn", "9e", 0.5, 0, 0], ["V", "3b", 0, 0, 0.5], ["V", "9d", 0.5, 0, 0.5], ["O", "18f", 0.0158, 0.1588, 0.6824], ["O", "18f", 0.0442, 0.2627, 0.0828]], "relaxed_in": "r²SCAN+U (U = 1.7 eV on Mn and 1 eV on V)", "starting_structure": "a calculated one from the Open Quantum Materials Database"}, "ground_state": {"method": "r²SCAN+U", "program": "dft", "energy_above_hull_meV_per_atom": 40, "magnetic_order": "ferromagnetic"}, "notes_on_the_results": {"notes": ["By Löwdin's projections, V1's d orbitals hold 3.29 electrons, and dxy + dx²−y² − (dxz + dyz)/2 − dz² is +0.46, with z along the axis of Vzz; V2's d orbitals hold 3.28 electrons, and dxy + dx²−y² − (dxz + dyz)/2 − dz² is +0.39, with z along the axis of Vzz. These counts move charge from anions to cations, so they compare only between sites with like neighbours, and to about 0.03 electron. A positive imbalance makes Vzz more positive, but uneven p orbitals, which aren't counted, often outweigh it.", "Where the asymmetry is near 1, Vzz's sign and axis say little.", "The remaining notes are on the crystal's structure and ground state.", "The crystal's relaxation began in space group Im-3 with 20 atoms in the primitive cell, and didn't keep that symmetry.", "The electrons with a U may settle in several states, and this is the lowest that a search found in this cell."]}, "run_times": {"this_property": ["r²SCAN+U single point with electric field gradients (20 atoms, 6×6×6 k-mesh, spin-polarised): 56 s on 16 vCPUs (AMD EPYC).", "r²SCAN+U single point (20 atoms, 6×6×6 k-mesh, spin-polarised): 67 s on 16 vCPUs (AMD EPYC).", "Together these used 33 vCPU-minutes."]}}